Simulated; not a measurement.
{"formula": "VMnRu2", "space_group": "Fm-3m", "property": "Bader charges", "method": {"name": "r²SCAN, with Bader's analysis of the density", "program": "our DFT code", "known_error": "In our tests on over 100 crystals, our DFT code's and VASP's mean charges of an element differed by 0.01 e in the median, and by about 0.3 e at most, in perchlorates, where our DFT code's match a calculation with all the electrons."}, "notes": ["A Bader charge is not an oxidation state: in a salt it's usually smaller, and in an alloy it also counts how the atoms share the space.", "Our own script averages the atoms' charges, and gives any maximum of the density on a bond between two like atoms of a non-metal or metalloid to those atoms.", "Electrons between the atoms, as in an electride, count as an atom's unless the density has a maximum there.", "The remaining notes are on the crystal's structure and ground state.", "r²SCAN can give a metal moments that are too large, or that the real one lacks, and can choose the wrong order."], "values": {"mean_charges_e": {"V": 1.16, "Mn": 0.67, "Ru": -0.92}, "mean_basin_volumes_Å3": {"V": 9.3, "Mn": 10.1, "Ru": 17.2}}, "structure": {"cell": {"a": 5.989}, "sites": [["V", "4a", 0, 0, 0], ["Mn", "4b", 0.5, 0.5, 0.5], ["Ru", "8c", 0.25, 0.25, 0.25]], "relaxed_in": "r²SCAN", "starting_structure": "a calculated one from the Open Quantum Materials Database"}, "ground_state": {"method": "r²SCAN", "program": "our DFT code", "energy_above_hull_meV_per_atom": 0, "magnetic_order": "ferromagnetic"}, "run_times": {"this_property": ["Our DFT code, r²SCAN single point with Bader charges (4 atoms, 16×16×16 k-mesh, spin-polarised): 33 s on 4 vCPUs (AMD EPYC)."]}}